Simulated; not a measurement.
{"formula": "YSc4Mg5", "space_group": "P4/mmm", "property": "orbital make-up of the electronic states", "method": {"name": "r²SCAN, with Löwdin's projections of the states", "program": "our DFT code", "known_error": "In our tests on 61 crystals, our DFT code and VASP agreed within 0.05 eV on a centre and 1 point on a share nine times in ten, but another choice of orbitals often changes a share by 10 to 60% of itself, and typically moves a centre by 0.1 eV, or by 0.3 for an early metal's d and 0.7 for a metal's p."}, "notes": ["Our DFT code projects the states on free atoms' orbitals, made orthogonal by Löwdin's method, and our own script averages over energy, so counts and shares are approximate.", "A shell's centre is the mean energy of the middle 80% of its filled states, over all its element's atoms, and its marks are the means around their 10% and 90% points. Its count includes its share of the bonds, so a formally empty shell has one too.", "Energies are from the Fermi level, and states are counted down to −17 eV. A shell may have gaps between its marks, so its centre is a mean and needn't be a level. Weight in a distant band can pull a mark far out, and the centre too.", "Densities of states are of both spins, and are converged to about 5%, except beside narrow peaks and in dips. Those at the Fermi level are averaged over about 0.1 eV, so beside a steep edge they take in its tail.", "The rest of the states lies in shells that aren't named, such as most elements' outer s, or in no orbital, as between the atoms. Most metals' empty p shells aren't projected on, so their neighbours' counts and shares take in part of that weight.", "The d shells of Y and Sc are wide enough to take in part of the neighbours' states, so their weight in the filled states and at the Fermi level can be too high."], "caution": "The crystal's structure or ground state is in some doubt; see the notes after the results.", "values": {"filled_shells": {"Y 4d": {"electrons_per_atom": 2.5, "centre_eV": -1.11, "lower_mark_eV": -2.8, "upper_mark_eV": -0.2}, "Sc 3d": {"electrons_per_atom": 2.1, "centre_eV": -0.88, "lower_mark_eV": -2.5, "upper_mark_eV": -0.1}}, "states_at_the_fermi_level_per_eV_per_atom": 0.9, "mean_states_per_eV_per_atom_in_ranges_from_the_fermi_level": {"−1.5 to 0 eV": 0.84, "−0.3 to 0 eV": 1.13, "0 to 0.3 eV": 0.86, "0 to 1.5 eV": 0.91}, "shares_at_the_fermi_level_percent": {"Sc 3d": 62, "Y 4d": 15, "the rest": 24}, "states_at_the_fermi_level_per_eV_per_atom_of_its_element": {"Y 4d": 1.32, "Sc 3d": 1.39}}, "structure": {"cell": {"a": 3.62, "c": 18.453}, "sites": [["Y", "1a", 0, 0, 0], ["Sc", "2g", 0, 0, 0.209], ["Sc", "2g", 0, 0, 0.4032], ["Mg", "1d", 0.5, 0.5, 0.5], ["Mg", "2h", 0.5, 0.5, 0.1126], ["Mg", "2h", 0.5, 0.5, 0.3057]], "relaxed_in": "r²SCAN", "starting_structure": "a calculated one from the Alexandria database"}, "ground_state": {"method": "r²SCAN", "program": "our DFT code", "energy_above_hull_meV_per_atom": 7, "magnetic_order": "ferrimagnetic", "kind_of_order_is_decided_in_this_method": false}, "notes_on_the_results": {"notes": ["Within 1.5 eV of the Fermi level the density of states, per eV and atom and averaged over about 0.1 eV, is highest (1.60) at the upper end of that range. Within 1.5 eV of the Fermi level it is lowest (0.43) at the lower end of that range.", "The remaining notes are on the crystal's structure and ground state.", "The magnetic order is undecided, since the lowest states are too close to rank with confidence. DFT often gives a metal weak moments that the real one lacks, so this one's may not be real."]}, "run_times": {"this_property": ["Our DFT code, r²SCAN single point with density of states (20 atoms, 150 k-points, 648-point k-mesh for the density of states, spin-polarised): 2.9 min on 16 vCPUs (AMD EPYC)."]}}